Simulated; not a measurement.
{"material": "amorphous Si₅₅B₃₆Zr₉ oxide", "nominal_atomic_percent": {"B": 12.77, "O": 64.54, "Si": 19.5, "Zr": 3.19}, "how_its_cells_were_made": "The learned potential PET-MAD-S 1.6 cooled 6 melts of about 100 atoms (starting temperature 4200 to 4500 K) at 120 K/ps, with its pressure corrected to DFT's, to 45% of their starting temperature, and then to 300 K in a few ps. VASP, in r²SCAN+rVV10 without spin, then relaxed each glass's atoms and volume at 0 K. Springs kept the hot anions from pairing. So fast a quench leaves more disorder than a real glass has, and the composition may really crystallise or unmix.", "cells": 6, "density": {"method": "The volume that VASP's r²SCAN+rVV10 gave after the learned potential's quench.", "known_error": "It was 4% from the measured density (root mean square) in 45 oxide glasses and dense films.", "g_per_cm3": 2.3}, "thermal_conductivity": {"method": "Calculated by the harmonic theory of Allen and Feldman, in r²SCAN+rVV10 without spin, by our plane-wave PAW DFT code. That relaxed each cell's atoms again at its volume, to 0.003 eV/Å, and found its force constants by perturbation theory, at 500 eV and Γ. They were interpolated to 4×4×4 wavevectors, with the long-ranged forces of the Born charges. A mode's diffusivity sums its couplings to the others by the heat flux, and we gave that sum's delta function a Gaussian's standard deviation of 1.6 to 1.7 meV, which is four spacings of the lower half of the modes. The modes have Bose–Einstein statistics, and the structure is frozen at every temperature. Anharmonicity, the long free paths of sound waves, any electrons' heat and a film's interfaces are left out.", "known_error": "It usually reads low, and it failed its check on films. For about 55 bulk oxide glasses at room temperature, it gave a median 0.8 of the measured value, and 0.65 to 1.1 for eight in ten. About a quarter of those were measured as diffusivities, which we multiplied by our own heat capacities. For 19 oxide and nitride films the median was 0.8 too, but that range was 0.5 to 1.6, and it predicted the changes between one laboratory's films no better than assuming none. In–Zn and In–Ga–Zn oxides read 0.45 to 0.75, and no oxide of Hf or Zr could be checked. Other temperatures are nearly unchecked, and the cold values can be much lower still, as Si₃N₄'s was at 100 K.", "numerical_tests": "In tests on three to fourteen oxide cells each, other k-points, a higher cutoff or HSE06 moved the value at 300 K by under 2%. Twice the atoms moved Al₂O₃'s by 2%, and SiO₂'s by −1 ± 8%. VASP's force constants, with our own sum, agreed within 3% in two cells.", "cautions": ["Some of these results are doubtful; see the notes after them."], "at_300_k_w_per_m_k": 0.669, "its_standard_error_over_the_cells": 0.02, "by_cell_at_300_k_w_per_m_k": {"1": 0.624, "2": 0.697, "3": 0.727, "4": 0.675, "5": 0.65, "6": 0.638}, "thermal_diffusivity_at_300_k_mm2_per_s": 0.406, "by_temperature_w_per_m_k": {"100 K": 0.354, "150 K": 0.472, "200 K": 0.557, "250 K": 0.62, "300 K": 0.669, "400 K": 0.739, "500 K": 0.786, "600 K": 0.819}, "notes_on_the_results": {"cautions": ["In cells 1 and 2, some interpolated modes away from Γ are imaginary, and are left out."]}}, "minimum_thermal_conductivity": {"method": "Cahill and Pohl's formula, for comparison, with the speeds of sound from Voigt's averages of VASP's r²SCAN+rVV10 elastic constants. For those a learned potential proposed how the ions follow a strain.", "known_error": "For about 75 oxides and nitrides, the value at 300 K was a median 1.0 times the measured one, and 0.7 to 1.6 for eight in ten. Such cells' Young's moduli average about a fifth under the measured ones, so the speeds are probably a tenth low.", "longitudinal_and_transverse_speeds_km_per_s": [4.82, 2.86], "at_300_k_w_per_m_k": 0.89, "at_high_temperature_w_per_m_k": 0.99}, "thermodynamics": {"method": "Our harmonic sums over the same r²SCAN+rVV10 modes of our DFT code, at constant volume.", "known_error": "They weren't checked against measurements. They leave out anharmonicity, expansion, the glass transition and the configurational entropy.", "heat_capacity_j_per_g_k": {"100 K": 0.274, "150 K": 0.411, "200 K": 0.529, "250 K": 0.63, "300 K": 0.716, "400 K": 0.851, "500 K": 0.947, "600 K": 1.01}, "vibrational_entropy_at_300_k_j_per_k_and_mole_of_atoms": 14.6, "zero_point_energy_mev_per_atom": 109.0}, "vibrations": {"method": "Our sums over the same harmonic r²SCAN+rVV10 modes and Allen–Feldman diffusivities of our DFT code, with the cells pooled. A participation ratio is 1 where all atoms share a mode's energy equally.", "known_error": "They weren't checked against measurements. In four cells of various glasses, VASP's wavenumbers agreed within about 5 cm⁻¹ (root mean square). So small a cell describes the lowest band poorly, and overstates a localised mode's participation ratio.", "columns": ["per cent of the modes", "their mean diffusivity in mm²/s", "per cent of the conductivity at 300 K", "their mean participation ratio at Γ", "per cent of the infrared intensity at Γ, by the Born charges of every cell"], "by_wavenumber_per_cm": {"0 to 100": [8.0, 0.704, 23.9, 0.42, 0.1], "100 to 200": [11.3, 0.569, 26.4, 0.41, 0.3], "200 to 300": [10.7, 0.431, 17.5, 0.41, 1.0], "300 to 400": [10.9, 0.336, 12.4, 0.42, 3.2], "400 to 500": [9.6, 0.282, 8.0, 0.41, 6.1], "500 to 600": [6.7, 0.214, 3.5, 0.32, 4.2], "600 to 700": [7.4, 0.213, 3.1, 0.25, 3.9], "700 to 800": [5.6, 0.24, 2.2, 0.28, 3.0], "800 to 900": [4.6, 0.108, 0.6, 0.17, 5.4], "900 to 1000": [5.1, 0.109, 0.5, 0.16, 9.8], "1000 to 1100": [5.6, 0.162, 0.6, 0.14, 18.6], "1100 to 1200": [5.4, 0.198, 0.6, 0.15, 13.2], "1200 to 1300": [2.3, 0.117, 0.1, 0.08, 7.1], "1300 to 1400": [3.6, 0.264, 0.3, 0.1, 15.7], "1400 to 1500": [2.6, 0.264, 0.1, 0.1, 7.3], "1500 to 1600": [0.4, 0.073, 0.0, 0.03, 1.0], "1600 to 1700": [0.1, 0.013, 0.0, 0.02, 0.1]}}, "dielectric_response": {"method": "Perturbation theory in r²SCAN+rVV10 by our DFT code, on a shifted 2×2×2 mesh, with the ions' part from the harmonic modes at Γ. One soft mode can dominate that part in a cell, so these are medians over every cell.", "known_error": "These weren't themselves checked against measurements. In 356 oxide cells both constants were a median 2% above those of a method in VASP, whose static constant erred by about 25% against measured oxides. That one was 1.6 to 1.8 times too high for five of nine films with much La or Zr, and only 0.4 to 0.6 of the four highest measured constants, those of Nb₂O₅, SrTa₂O₆, LaLuO₃ and a bismuth borate.", "electronic_dielectric_constant": 2.27, "static_dielectric_constant": 4.24, "mean_born_charges_e": {"B": 2.25, "O": -1.65, "Si": 3.3, "Zr": 4.25}}, "run_times": ["r²SCAN+rVV10 relaxation, perturbation theory with a field and Allen–Feldman sums in our DFT code, 6 runs (96 to 104 atoms): 408 to 520 s each on 16 vCPUs (AMD EPYC)."]}